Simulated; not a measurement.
{"formula": "La6PTe5", "space_group": "C2/m", "property": "orbital make-up of the electronic states", "method": {"name": "r²SCAN+rVV10, with Löwdin's projections of the states", "program": "our DFT code", "known_error": "In our tests on 61 crystals, our DFT code and VASP agreed within 0.05 eV on a centre and 1 point on a share nine times in ten, but another choice of orbitals often changes a share by 10 to 60% of itself, and typically moves a centre by 0.1 eV, or by 0.3 for an early metal's d and 0.7 for a metal's p."}, "notes": ["Our DFT code projects the states on free atoms' orbitals, made orthogonal by Löwdin's method, and our own script averages over energy, so counts and shares are approximate.", "A shell's centre is the mean energy of the middle 80% of its filled states, over all its element's atoms, and its marks are the means around their 10% and 90% points. Its count includes its share of the bonds, so a formally empty shell has one too.", "Energies are from the Fermi level, and states are counted down to −12 eV, or −17 for La 5d, P 3p, Te 5s and Te 5p. A shell may have gaps between its marks, so its centre is a mean and needn't be a level. Weight in a distant band can pull a mark far out, and the centre too.", "Densities of states are of both spins, and are converged to about 5%, except beside narrow peaks and in dips. Those at the Fermi level are averaged over about 0.1 eV, so beside a steep edge they take in its tail.", "The rest of the states lies in shells that aren't named, such as most elements' outer s, or in no orbital, as between the atoms. Most metals' empty p shells aren't projected on, so their neighbours' counts and shares take in part of that weight.", "The d shell of La is wide enough to take in part of the neighbours' states, so its weight in the filled states and at the Fermi level can be too high.", "The f shell of La is empty in the free atom, so its count is mixed in from other states, and its weight in the filled states and at the Fermi level depends much on the projection.", "These states are calculated without spin–orbit coupling, which would split Te 5p."], "values": {"filled_shells": {"La 5d": {"electrons_per_atom": 2.2, "centre_eV": null, "lower_mark_eV": null, "upper_mark_eV": -0.3}, "La 4f": {"electrons_per_atom": 0.2, "centre_eV": -2.21, "lower_mark_eV": -4.3, "upper_mark_eV": -0.1}, "P 3p": {"electrons_per_atom": 3.7, "centre_eV": -2.88, "lower_mark_eV": -3.6, "upper_mark_eV": -2.7}, "Te 5s": {"electrons_per_atom": 1.6, "centre_eV": -12.09, "lower_mark_eV": -12.4, "upper_mark_eV": -11.9}, "Te 5p": {"electrons_per_atom": 4.4, "centre_eV": -3.83, "lower_mark_eV": -4.8, "upper_mark_eV": -3.0}}, "states_at_the_fermi_level_per_eV_per_atom": 0.54, "mean_states_per_eV_per_atom_in_ranges_from_the_fermi_level": {"−1.5 to 0 eV": 0.28, "−0.3 to 0 eV": 0.52, "0 to 0.3 eV": 0.56, "0 to 1.5 eV": 1.64}, "shares_at_the_fermi_level_percent": {"La 5d": 76, "La 4f": 13, "Te 5p": 5, "P 3p": 1, "the rest": 5}, "states_at_the_fermi_level_per_eV_per_atom_of_its_element": {"La 5d": 0.82, "La 4f": 0.14, "P 3p": 0.036, "Te 5s": 0.003, "Te 5p": 0.061}}, "structure": {"cell": {"a": 7.844, "b": 13.559, "c": 7.827, "beta": 109.39}, "sites": [["La", "4i", 0.2278, 0, 0.7632], ["La", "8j", 0.2302, 0.154, 0.2307], ["P", "2a", 0, 0, 0], ["Te", "2d", 0, 0.5, 0.5], ["Te", "4g", 0, 0.335, 0], ["Te", "4h", 0, 0.1749, 0.5]], "relaxed_in": "r²SCAN+rVV10", "starting_structure": "a calculated one from the Alexandria database"}, "ground_state": {"method": "r²SCAN+rVV10", "program": "our DFT code", "energy_above_hull_meV_per_atom": 0, "magnetic_order": "none"}, "notes_on_the_results": {"notes": ["Part of La 5d lies far down, among the s bands, which pull its lower mark down to −8.3 eV, and can pull its centre too, which comes out at −2.93 eV, so neither is given as a value.", "Within 1.5 eV of the Fermi level the density of states, per eV and atom and averaged over about 0.1 eV, is highest (7.85) at the upper end of that range. Unaveraged, it is under 0.002, as in a gap or a very light band, from about −2.36 to −1.41 eV."]}, "run_times": {"this_property": ["Our DFT code, r²SCAN+rVV10 single point with density of states (12 atoms, 180 k-points, 900-point k-mesh for the density of states): 89 s on 16 vCPUs (AMD EPYC)."]}}